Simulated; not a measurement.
{"formula": "In2TeSe2", "space_group": "I4_1md", "property": "point defect", "of": {"defect": "Mg on In's site"}, "method": {"name": "r²SCAN+rVV10 supercell at one k-point, searched from several starting structures in PBEsol, corrected for its size, and set against HSE06's band edges", "program": "VASP 6.6.1, with our DFT code for the band edges and the permittivity, and pydefect 0.10.1 for the correction", "known_error": "Twenty-four acceptors' levels were 0.26 eV from measured ones on average, and mostly too deep; formation energies were 0.5 eV off for Schottky and Frenkel pairs, nearly all in halides, and a like calculation of neutral oxygen vacancies was 0.8 eV off."}, "notes": ["Charges from +3 to −1 were calculated, in a supercell of 50 atoms whose images lie 11.4 Å apart. There, at one mean-value k-point, away from Γ, VASP relaxed 16 defect structures with PBEsol, and then, with r²SCAN+rVV10, the best at each charge that the defect held. A relaxation stops, often at its first step in the second functional, once it is predicted to gain under 4 meV more in the first or 8 meV in the second, and that gain is counted. One that runs out of steps may have up to 50 meV left. The size correction (after Kumagai and Oba) uses a static permittivity of 7.5 to 9.4 by axis.", "Only the nearest neighbours are listed, so longer bonds may be left out.", "The remaining notes are on the crystal's structure and ground state.", "The gap in r²SCAN+rVV10 is typically 20 to 30% too narrow, by our tests.", "With spin–orbit coupling a gap in r²SCAN+rVV10 is usually too narrow, so it needn't be nearer the real one than the gap without."], "caution": "Some of these results are doubtful; see the notes after them.", "structure": {"cell": {"a": 7.698, "c": 11.441}, "sites": [["In", "8b", 0, 0.2301, 0], ["Te", "4a", 0, 0, 0.5944], ["Se", "8b", 0, 0.2458, 0.2265]], "relaxed_in": "r²SCAN+rVV10", "starting_structure": "a calculated one, made by putting other elements into a structure from the Materials Project or the Crystallography Open Database and relaxing it with the learned potential PET-OMat"}, "values": {"stable_charges": null, "transition_levels": null, "formation_energy_with_fermi_level_at_valence_band_top_eV": null, "formation_energy_with_fermi_level_in_mid_gap_eV": null}, "ground_state": {"method": "r²SCAN+rVV10", "program": "our DFT code", "energy_above_hull_meV_per_atom": 9, "magnetic_order": "none"}, "notes_on_the_results": {"notes": ["The band edges are HSE06's, by our DFT code, 2.2 eV apart. Aligned by the mean electrostatic potential, HSE06's valence-band top lies 0.25 eV below r²SCAN+rVV10's, and its conduction-band bottom 0.20 eV above r²SCAN+rVV10's, whose gap is 1.76 eV with the supercell's settings. These values leave out spin–orbit coupling, which narrows the ground state's gap by 0.16 eV. Unless it is said below, a deep level stays put while those edges move, so its depth changes by that edge's shift.", "The defect's levels aren't settled, since at a charge of +3 the whole cell rearranged. Started from the same rearrangement, the perfect supercell gains nothing that matters in PBEsol, so the rearrangement is the defect's own, and reaches too far for this cell.", "The study goes on without counting those runs of the defect, so none of the numbers below is settled. That leaves no calculated state at a charge of +3, though one there may be stable. It may lie far lower, so any formation energy below may be far too high, and any charge beyond those that were calculated is a guess. As the Fermi level rises through the gap, the defect's charge goes from 0 to −1. (0/−1) lies 0.68 eV above the valence-band top and 1.52 eV below the conduction-band bottom: its hole traps itself on a single Te (one with 1 In and 1 Mg neighbours). That comes from the closed shell's own orbital, counted from the band edge, which avoids the self-interaction that spreads such a carrier. This level moves with that edge, so HSE06's shift is no part of its depth.", "At a charge of −1, it has 3 Se at 2.56 to 2.62 Å and 1 Te at 2.75 Å, where In had 3 Se at 2.59 to 2.65 Å and 1 Te at 2.74 Å. At a charge of 0 the defect has the trapped hole. 78% of its orbital is on one Te. The Te's bond to In, of 2.69 Å, lengthens by 0.10 Å, and its bond to Mg, of 2.75 Å, lengthens by 0.11 Å.", "Formation energy, not settled: 0.82 eV with the Fermi level in mid-gap (1.24 eV at the valence-band top and −0.28 eV at the conduction-band bottom), under the conditions of growth that favour the defect most, with chemical potentials, counted from the elements at 0 K, of −2.59 eV for Mg and −1.03 eV for In, in equilibrium with solid In₂Te₃ from our own calculations, solid In₂Se₃ (structure by analogy), solid In₂Te₅ from the Materials Project and solid MgIn₂Se₄ from the Materials Project. Where the energy is below zero, the defect would form until it had moved the Fermi level. These energies put the crystal 9 meV per atom above its competing phases of other formulas, which is within the functional's error, so it is taken as level with them, which narrows the chemical potentials' range or fixes them.", "At a charge of 0 the defect can capture an electron from the conduction-band bottom, which frees 1.52 eV. Its luminescence isn't settled, since its levels aren't, so these numbers are only for information. The atoms then move, by 3.3 amu^½ Å in mass-weighted distance, and give 0.25 eV to phonons, so the emission peaks at 1.28 eV. Of that relaxation, 0.08 eV is the correction for the cell's size, mostly for the ions' polarisation beyond it. The motion and its forces are only those within the cell. By the forces that set off that motion, the phonons' mean energy is 25 meV, and so the Huang–Rhys factor is 9.8. That makes the band 0.19 eV wide at half its height in the cold, and 0.28 eV at 300 K. The two states' parabolas cross 1.6 eV up, which is the classical barrier to capture without light. Any error in HSE06's gap passes into these energies.", "At a charge of +3 at least one starting structure didn't settle, or rearranged the whole cell, and is left out.", "These further numbers aren't settled. A state at a charge of +3 isn't counted, since the whole cell rearranged. If it is counted, then by r²SCAN+rVV10's own states, at +3, +1, 0 and −1, without the trapped one, the uncounted state at a charge of +3 misses being stable by 0.35 eV."]}, "run_times": {"this_property": ["Our DFT code, r²SCAN single point, 2 runs (10 atoms): 5 s (3×3×3 k-mesh) and 22 s (5×5×5 k-mesh) on 4 vCPUs.", "Our DFT code, r²SCAN single point with band energies (10 atoms, 3×3×3 k-mesh, bands at 42 k-points): 10 s on 16 vCPUs (Intel Xeon).", "Our DFT code, r²SCAN single point with band energies, 2 runs (10 atoms): 6 s (3×3×3 k-mesh, bands at 3 k-points) and 13 s (75 k-points, bands at 4 k-points) on 4 vCPUs.", "Our DFT code, HSE06 single point with band energies (10 atoms, 3×3×3 k-mesh, bands at 1 k-point): 40 s on 16 vCPUs (Intel Xeon).", "Our DFT code, r²SCAN DFPT Γ-point phonons, permittivity and Born charges with their ground state (10 atoms, 75 k-points, further k-points of its own for the field's response): 46 s on 16 vCPUs (AMD EPYC).", "pydefect, finite-size charge corrections, 22 runs: 2 to 4 s each on 4 vCPUs, summing to 56 s.", "Its runs, timed or not, include those on the perfect crystal, and any on an element, but not those behind its hull of competing phases."]}}